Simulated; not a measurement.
{"formula": "ZnBe3Te4", "space_group": "P-43m", "property": "point defect", "of": {"defect": "Li on Zn's site"}, "method": {"name": "r²SCAN supercell at one k-point, searched from several starting structures in PBEsol, corrected for its size, and set against HSE06's band edges", "program": "VASP 6.6.1, with our DFT code for the band edges and the permittivity, and pydefect 0.10.1 for the correction", "known_error": "Twenty-four acceptors' levels were 0.26 eV from measured ones on average, and mostly too deep; formation energies were 0.5 eV off for Schottky and Frenkel pairs, nearly all in halides, and a like calculation of neutral oxygen vacancies was 0.8 eV off."}, "notes": ["Charges from +1 to −1 were calculated, in a supercell of 48 atoms whose images lie 10.0 Å apart. There, at one mean-value k-point, away from Γ, VASP relaxed nine defect structures with PBEsol, and then, with r²SCAN, the best at each charge that the defect held. A relaxation stops, often at its first step in the second functional, once it is predicted to gain under 4 meV more in the first or 8 meV in the second, and that gain is counted. One that runs out of steps may have up to 50 meV left. The size correction (after Kumagai and Oba) uses a static permittivity of 8.8.", "The remaining notes are on the crystal's structure and ground state.", "The gap in r²SCAN is typically 20 to 30% too narrow, by our tests.", "With spin–orbit coupling a gap in r²SCAN is usually too narrow, so it needn't be nearer the real one than the gap without."], "caution": "Some of these results are doubtful; see the notes after them.", "values": {"host_band_gap_eV": 2.71, "stable_charges": [0, -1], "transition_levels": [{"charges": "0/-1", "above_valence_band_eV": 0.12, "below_conduction_band_eV": 2.59, "kind": "shallow acceptor"}], "formation_energy_with_fermi_level_at_valence_band_top_eV": {"+1": 1.86, "0": 1.1, "-1": 1.22}, "formation_energy_with_fermi_level_in_mid_gap_eV": -0.14, "growth_for_these_energies": {"favours_the_defect": "most", "chemical_potentials_from_elements_at_0_K_eV": {"Li": -1.79, "Zn": -1.14}, "in_equilibrium_with": ["the phases into which the crystal would decompose, in its place", "elemental Te", "solid ZnTe from the Materials Project", "solid Li₂Te from the Materials Project"]}}, "structure": {"cell": {"a": 5.777}, "sites": [["Zn", "1a", 0, 0, 0], ["Be", "3c", 0, 0.5, 0.5], ["Te", "4e", 0.2595, 0.2595, 0.2595]], "relaxed_in": "r²SCAN", "starting_structure": "a calculated one, made by putting other elements into a structure from the Materials Project or the Crystallography Open Database and relaxing it with the learned potential PET-OMat"}, "ground_state": {"method": "r²SCAN", "program": "our DFT code", "energy_above_hull_meV_per_atom": 17, "magnetic_order": "none"}, "notes_on_the_results": {"notes": ["Aligned by the mean electrostatic potential, HSE06's valence-band top lies 0.28 eV below r²SCAN's, and its conduction-band bottom 0.18 eV above r²SCAN's, whose gap is 2.26 eV with the supercell's settings. These values leave out spin–orbit coupling, which narrows the ground state's gap by 0.28 eV. Unless it is said below, a deep level stays put while those edges move, so its depth changes by that edge's shift.", "The level (0/−1) is shallow: no deeper state of its hole was found by a search that began in PBEsol, and a hydrogen-like model with a calculated band mass of 0.67 free-electron masses binds it by roughly 0.12 eV. No positive state was found to be stable in the gap (though the crossing (+1/−1) lies only 0.32 eV inside the valence band).", "At a charge of −1, it has 4 Te at 2.60 Å, where Zn had 4 Te at 2.60 Å.", "At a charge of +1 it or the atoms near it can rearrange, but the best such structure that was found misses being stable by 0.77 eV where it comes nearest: it has 4 Te at 2.49 to 2.69 Å, where Zn had 4 Te at 2.60 Å, and lies 0.4 Å off the site, and 2 Te atoms have moved 0.7 to 0.8 Å off their sites, and two Te have formed a bond of 2.91 Å.", "These energies put the crystal 17 meV per atom above its competing phases of other formulas, which is within the functional's error, so it is taken as level with them, which narrows the chemical potentials' range or fixes them.", "With the Fermi level less than 1.49 eV below the conduction-band bottom its energy is below zero, so it would form until it had pushed the Fermi level back.", "Only the nearest neighbours are listed, so longer bonds may be left out. HSE06 often makes so wide a gap too narrow, by a few tenths of an eV or, in the widest, by over 2 eV, so levels may lie further from one edge or both than is given, and one just inside the true gap may be missed. The edges' error also passes into the formation energies of charged states, and of those with a shallow or localised carrier."]}, "run_times": {"this_property": ["Our DFT code, r²SCAN single point (8 atoms, 54 k-points): 6 s on 4 vCPUs (AMD EPYC).", "Our DFT code, HSE06 single point (8 atoms, 54 k-points): 15 s on 16 vCPUs (AMD EPYC).", "Our DFT code, r²SCAN single point with band energies (8 atoms, 5×5×5 k-mesh, bands at 4 k-points): 8 s on 4 vCPUs (AMD EPYC).", "Our DFT code, r²SCAN DFPT Γ-point phonons, permittivity and Born charges with their ground state (8 atoms, 5×5×5 k-mesh, further k-points of its own for the field's response): 18 s on 16 vCPUs (AMD EPYC).", "pydefect, finite-size charge corrections, 12 runs: 2 to 3 s each on 4 vCPUs (AMD EPYC), summing to 29 s.", "Its runs, timed or not, include those on the perfect crystal, and any on an element, but not those behind its hull of competing phases."]}}